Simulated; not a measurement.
{"series": "A molecule breaks one of a surface atom's bonds (the etchant: HF; the proton's relay: none; the surface: α-cristobalite SiO₂(101) with 4.9 single silanols per nm²; the site: 1; the bond: to *NH (a back bond); the atom's bonds to the solid: 1; the added atom: Si through NH)", "what_changes": "the atom's end groups", "about": "These values are gathered from the members' own records, and the series may have further members that aren't given here. A pair of members is compared in the methods that have both. The methods disagree on it if two put it in opposite orders, each by more than any stated margin, and it's otherwise too close to tell if one is within that margin. Signs are counted likewise. A percentage is null where the mean size is within the margin. Agreement between methods doesn't show that they're right.", "quantities": [{"quantity": "the barrier from the lowest earlier minimum on the surface to the saddle, in eV", "methods_and_checks": ["Plane-wave PAW DFT on slabs in VASP 6.6.1, with no zero-point terms. A learned potential proposed the structures, r²SCAN+rVV10 converged them, and any other method is a single point on those. Where 17 saddles from the same search were set against experiments, mostly for small molecules on silicon and metals, r²SCAN+rVV10's energy from the gas was off by 0.38 eV on average (70% of their mean size), and too low in 16. Against seven measured activation energies of eliminations from silanes, halodisilanes and germanes in the gas, r²SCAN+rVV10 with zero-point terms was off by 0.18 eV on average (8%), and missed our mark on the changes between like reactions (0.28 eV off, or about 100% of their mean size). On those molecules ωB97M-V (7%) and CCSD(T) (5%) met our marks. The highest step of one atom's removal didn't predict the measured activation energies of eight whole etches of Si and SiO₂, and missed our mark. Three of those, all by halogens or their atoms, had a stage for which no path to a stable product was found, and the other five were off by 0.8 eV on average (about 80%). These checks, and any counts of repeated searches, are from calculations in our DFT code, another code. The quickest 26 of 28 steps that were searched afresh in both codes had the same sort of outcome, though in one a search found only a part of the path. Their r²SCAN+rVV10 barriers and other energies differed by a mean 0.018 eV (under 2%), and by at most 0.05 eV but for two reaction energies (0.13 and 0.28 eV), whose searches probably found different products. The other 2 weren't compared. RPBE has no dispersion term, so can put a state that dispersion binds, as it does a large adsorbed molecule, far too high. The methods' agreement is therefore also counted without it. A value “on a cluster” is a hybrid's on the slab, corrected to the named method on a cluster that is cut from it, and so isn't independent of that hybrid's."], "members": [{"member": "(CH₃)₃", "note": "Its own record lists a doubt. Its path starts with one bond already parted, for which no saddle was located. In its adsorbed state a proton is shared or has passed to a base.", "r²SCAN+rVV10": 0.55, "CCSD(T) on a cluster": 0.51, "HSE06-D3(BJ)": 0.64, "rev-vdW-DF2": 0.62, "RPBE": 0.62, "ωB97M-V on a cluster": 0.48}, {"member": "F(CH₃)₂", "r²SCAN+rVV10": 0.87, "HSE06-D3(BJ)": 0.95, "rev-vdW-DF2": 0.8, "RPBE": 0.96}, {"member": "F₂(CH₃)", "r²SCAN+rVV10": 0.76, "HSE06-D3(BJ)": 0.84, "rev-vdW-DF2": 0.71, "RPBE": 0.79}, {"member": "F₃", "note": "Only a part of the step has a saddle. It counts from a form of the surface 0.12 eV below the prepared one."}], "agreement": {"margin": 0.03, "all methods but CCSD(T) on a cluster and RPBE and ωB97M-V on a cluster": {"on_each_member's_sign": {"agree": 3, "disagree": 0}, "on_each_pair's_order": {"agree": 3, "disagree": 0}}, "all methods": {"on_each_member's_sign": {"agree": 3, "disagree": 0}, "on_each_pair's_order": {"agree": 3, "disagree": 0}}, "HSE06-D3(BJ) against r²SCAN+rVV10": {"on_each_member's_sign": {"agree": 3, "disagree": 0}, "on_each_pair's_order": {"agree": 3, "disagree": 0}, "mean_difference": 0.0833, "mean_absolute_difference_as_percent_of_the_mean_size": 11.5, "mean_absolute_difference_in_changes_between_members_as_percent_of_their_mean_size": 3.1}, "rev-vdW-DF2 against r²SCAN+rVV10": {"on_each_member's_sign": {"agree": 3, "disagree": 0}, "on_each_pair's_order": {"agree": 3, "disagree": 0}, "mean_difference": -0.0167, "mean_absolute_difference_as_percent_of_the_mean_size": 8.7, "mean_absolute_difference_in_changes_between_members_as_percent_of_their_mean_size": 43.7}, "RPBE against r²SCAN+rVV10": {"on_each_member's_sign": {"agree": 3, "disagree": 0}, "on_each_pair's_order": {"agree": 3, "disagree": 0}, "mean_difference": 0.0633, "mean_absolute_difference_as_percent_of_the_mean_size": 8.7, "mean_absolute_difference_in_changes_between_members_as_percent_of_their_mean_size": 18.7}}}, {"quantity": "the largest rise on the whole way from the reactants to the products, any desorption included, in eV", "methods_and_checks": ["Plane-wave PAW DFT on slabs in VASP 6.6.1, with no zero-point terms. A learned potential proposed the structures, r²SCAN+rVV10 converged them, and any other method is a single point on those. Where 17 saddles from the same search were set against experiments, mostly for small molecules on silicon and metals, r²SCAN+rVV10's energy from the gas was off by 0.38 eV on average (70% of their mean size), and too low in 16. Against seven measured activation energies of eliminations from silanes, halodisilanes and germanes in the gas, r²SCAN+rVV10 with zero-point terms was off by 0.18 eV on average (8%), and missed our mark on the changes between like reactions (0.28 eV off, or about 100% of their mean size). On those molecules ωB97M-V (7%) and CCSD(T) (5%) met our marks. The highest step of one atom's removal didn't predict the measured activation energies of eight whole etches of Si and SiO₂, and missed our mark. Three of those, all by halogens or their atoms, had a stage for which no path to a stable product was found, and the other five were off by 0.8 eV on average (about 80%). These checks, and any counts of repeated searches, are from calculations in our DFT code, another code. The quickest 26 of 28 steps that were searched afresh in both codes had the same sort of outcome, though in one a search found only a part of the path. Their r²SCAN+rVV10 barriers and other energies differed by a mean 0.018 eV (under 2%), and by at most 0.05 eV but for two reaction energies (0.13 and 0.28 eV), whose searches probably found different products. The other 2 weren't compared. RPBE has no dispersion term, so can put a state that dispersion binds, as it does a large adsorbed molecule, far too high. The methods' agreement is therefore also counted without it. A value “on a cluster” is a hybrid's on the slab, corrected to the named method on a cluster that is cut from it, and so isn't independent of that hybrid's."], "members": [{"member": "(CH₃)₃", "note": "Its own record lists a doubt. Its path starts with one bond already parted, for which no saddle was located. In its adsorbed state a proton is shared or has passed to a base.", "r²SCAN+rVV10": 0.55, "CCSD(T) on a cluster": 0.53, "HSE06-D3(BJ)": 0.64, "rev-vdW-DF2": 0.62, "RPBE": 0.62, "ωB97M-V on a cluster": 0.55}, {"member": "F(CH₃)₂", "r²SCAN+rVV10": 0.87, "HSE06-D3(BJ)": 0.95, "rev-vdW-DF2": 0.8, "RPBE": 0.96}, {"member": "F₂(CH₃)", "r²SCAN+rVV10": 0.76, "HSE06-D3(BJ)": 0.84, "rev-vdW-DF2": 0.71, "RPBE": 0.79}, {"member": "F₃", "note": "Only a part of the step has a saddle. It counts from a form of the surface 0.12 eV below the prepared one."}], "agreement": {"margin": 0.03, "all methods but CCSD(T) on a cluster and RPBE and ωB97M-V on a cluster": {"on_each_member's_sign": {"agree": 3, "disagree": 0}, "on_each_pair's_order": {"agree": 3, "disagree": 0}}, "all methods": {"on_each_member's_sign": {"agree": 3, "disagree": 0}, "on_each_pair's_order": {"agree": 3, "disagree": 0}}, "HSE06-D3(BJ) against r²SCAN+rVV10": {"on_each_member's_sign": {"agree": 3, "disagree": 0}, "on_each_pair's_order": {"agree": 3, "disagree": 0}, "mean_difference": 0.0833, "mean_absolute_difference_as_percent_of_the_mean_size": 11.5, "mean_absolute_difference_in_changes_between_members_as_percent_of_their_mean_size": 3.1}, "rev-vdW-DF2 against r²SCAN+rVV10": {"on_each_member's_sign": {"agree": 3, "disagree": 0}, "on_each_pair's_order": {"agree": 3, "disagree": 0}, "mean_difference": -0.0167, "mean_absolute_difference_as_percent_of_the_mean_size": 8.7, "mean_absolute_difference_in_changes_between_members_as_percent_of_their_mean_size": 43.7}, "RPBE against r²SCAN+rVV10": {"on_each_member's_sign": {"agree": 3, "disagree": 0}, "on_each_pair's_order": {"agree": 3, "disagree": 0}, "mean_difference": 0.0633, "mean_absolute_difference_as_percent_of_the_mean_size": 8.7, "mean_absolute_difference_in_changes_between_members_as_percent_of_their_mean_size": 18.7}}}, {"quantity": "the saddle's energy from the gas, in eV", "methods_and_checks": ["Plane-wave PAW DFT on slabs in VASP 6.6.1, with no zero-point terms. A learned potential proposed the structures, r²SCAN+rVV10 converged them, and any other method is a single point on those. Where 17 saddles from the same search were set against experiments, mostly for small molecules on silicon and metals, r²SCAN+rVV10's energy from the gas was off by 0.38 eV on average (70% of their mean size), and too low in 16. Against seven measured activation energies of eliminations from silanes, halodisilanes and germanes in the gas, r²SCAN+rVV10 with zero-point terms was off by 0.18 eV on average (8%), and missed our mark on the changes between like reactions (0.28 eV off, or about 100% of their mean size). On those molecules ωB97M-V (7%) and CCSD(T) (5%) met our marks. The highest step of one atom's removal didn't predict the measured activation energies of eight whole etches of Si and SiO₂, and missed our mark. Three of those, all by halogens or their atoms, had a stage for which no path to a stable product was found, and the other five were off by 0.8 eV on average (about 80%). These checks, and any counts of repeated searches, are from calculations in our DFT code, another code. The quickest 26 of 28 steps that were searched afresh in both codes had the same sort of outcome, though in one a search found only a part of the path. Their r²SCAN+rVV10 barriers and other energies differed by a mean 0.018 eV (under 2%), and by at most 0.05 eV but for two reaction energies (0.13 and 0.28 eV), whose searches probably found different products. The other 2 weren't compared. RPBE has no dispersion term, so can put a state that dispersion binds, as it does a large adsorbed molecule, far too high. The methods' agreement is therefore also counted without it. A value “on a cluster” is a hybrid's on the slab, corrected to the named method on a cluster that is cut from it, and so isn't independent of that hybrid's."], "members": [{"member": "(CH₃)₃", "note": "Its own record lists a doubt. Its path starts with one bond already parted, for which no saddle was located. In its adsorbed state a proton is shared or has passed to a base.", "r²SCAN+rVV10": -0.32, "CCSD(T) on a cluster": -0.12, "HSE06-D3(BJ)": -0.14, "rev-vdW-DF2": -0.22, "RPBE": 0.21, "ωB97M-V on a cluster": -0.22}, {"member": "F(CH₃)₂", "r²SCAN+rVV10": 0.17, "CCSD(T) on a cluster": 0.44, "HSE06-D3(BJ)": 0.29, "rev-vdW-DF2": 0.15, "RPBE": 0.52, "ωB97M-V on a cluster": 0.31}, {"member": "F₂(CH₃)", "r²SCAN+rVV10": -0.03, "CCSD(T) on a cluster": 0.17, "HSE06-D3(BJ)": 0.07, "rev-vdW-DF2": -0.03, "RPBE": 0.39, "ωB97M-V on a cluster": 0.05}, {"member": "F₃", "note": "Only a part of the step has a saddle. It counts from a form of the surface 0.12 eV below the prepared one."}], "agreement": {"margin": 0.03, "all methods but CCSD(T) on a cluster and RPBE and ωB97M-V on a cluster": {"on_each_member's_sign": {"agree": 2, "disagree": 0, "too_close_to_tell": 1}, "on_each_pair's_order": {"agree": 3, "disagree": 0}}, "all methods": {"on_each_member's_sign": {"agree": 1, "disagree": 1, "too_close_to_tell": 1}, "on_each_pair's_order": {"agree": 3, "disagree": 0}}, "HSE06-D3(BJ) against r²SCAN+rVV10": {"on_each_member's_sign": {"agree": 2, "disagree": 0, "too_close_to_tell": 1}, "on_each_pair's_order": {"agree": 3, "disagree": 0}, "mean_difference": 0.133, "mean_absolute_difference_as_percent_of_the_mean_size": 76.9, "mean_absolute_difference_in_changes_between_members_as_percent_of_their_mean_size": 16.3}, "rev-vdW-DF2 against r²SCAN+rVV10": {"on_each_member's_sign": {"agree": 2, "disagree": 0, "too_close_to_tell": 1}, "on_each_pair's_order": {"agree": 3, "disagree": 0}, "mean_difference": 0.0267, "mean_absolute_difference_as_percent_of_the_mean_size": 23.1, "mean_absolute_difference_in_changes_between_members_as_percent_of_their_mean_size": 24.5}, "CCSD(T) on a cluster against r²SCAN+rVV10": {"on_each_member's_sign": {"agree": 2, "disagree": 0, "too_close_to_tell": 1}, "on_each_pair's_order": {"agree": 3, "disagree": 0}, "mean_difference": 0.223, "mean_absolute_difference_as_percent_of_the_mean_size": 128.8, "mean_absolute_difference_in_changes_between_members_as_percent_of_their_mean_size": 14.3}, "RPBE against r²SCAN+rVV10": {"on_each_member's_sign": {"agree": 1, "disagree": 1, "too_close_to_tell": 1}, "on_each_pair's_order": {"agree": 3, "disagree": 0}, "mean_difference": 0.433, "mean_absolute_difference_as_percent_of_the_mean_size": 250.0, "mean_absolute_difference_in_changes_between_members_as_percent_of_their_mean_size": 36.7}, "ωB97M-V on a cluster against r²SCAN+rVV10": {"on_each_member's_sign": {"agree": 2, "disagree": 0, "too_close_to_tell": 1}, "on_each_pair's_order": {"agree": 3, "disagree": 0}, "mean_difference": 0.107, "mean_absolute_difference_as_percent_of_the_mean_size": 61.5, "mean_absolute_difference_in_changes_between_members_as_percent_of_their_mean_size": 12.2}}}, {"quantity": "the adsorption energy, in eV", "methods_and_checks": ["Plane-wave PAW DFT on slabs in VASP 6.6.1, with no zero-point terms. A learned potential proposed the structures, r²SCAN+rVV10 converged them, and any other method is a single point on those. Where 17 saddles from the same search were set against experiments, mostly for small molecules on silicon and metals, r²SCAN+rVV10's energy from the gas was off by 0.38 eV on average (70% of their mean size), and too low in 16. Against seven measured activation energies of eliminations from silanes, halodisilanes and germanes in the gas, r²SCAN+rVV10 with zero-point terms was off by 0.18 eV on average (8%), and missed our mark on the changes between like reactions (0.28 eV off, or about 100% of their mean size). On those molecules ωB97M-V (7%) and CCSD(T) (5%) met our marks. The highest step of one atom's removal didn't predict the measured activation energies of eight whole etches of Si and SiO₂, and missed our mark. Three of those, all by halogens or their atoms, had a stage for which no path to a stable product was found, and the other five were off by 0.8 eV on average (about 80%). These checks, and any counts of repeated searches, are from calculations in our DFT code, another code. The quickest 26 of 28 steps that were searched afresh in both codes had the same sort of outcome, though in one a search found only a part of the path. Their r²SCAN+rVV10 barriers and other energies differed by a mean 0.018 eV (under 2%), and by at most 0.05 eV but for two reaction energies (0.13 and 0.28 eV), whose searches probably found different products. The other 2 weren't compared. RPBE has no dispersion term, so can put a state that dispersion binds, as it does a large adsorbed molecule, far too high. The methods' agreement is therefore also counted without it. A value “on a cluster” is a hybrid's on the slab, corrected to the named method on a cluster that is cut from it, and so isn't independent of that hybrid's."], "members": [{"member": "(CH₃)₃", "note": "Its own record lists a doubt. Its path starts with one bond already parted, for which no saddle was located. In its adsorbed state a proton is shared or has passed to a base.", "r²SCAN+rVV10": -0.87, "CCSD(T) on a cluster": -0.6, "HSE06-D3(BJ)": -0.76, "rev-vdW-DF2": -0.83, "RPBE": -0.41, "ωB97M-V on a cluster": -0.69}, {"member": "F(CH₃)₂", "r²SCAN+rVV10": -0.7, "HSE06-D3(BJ)": -0.65, "rev-vdW-DF2": -0.65, "RPBE": -0.44}, {"member": "F₂(CH₃)", "r²SCAN+rVV10": -0.79, "HSE06-D3(BJ)": -0.77, "rev-vdW-DF2": -0.74, "RPBE": -0.4}, {"member": "F₃", "note": "Its own record lists a doubt. It counts from a form of the surface 0.12 eV below the prepared one.", "r²SCAN+rVV10": -0.65, "CCSD(T) on a cluster": -0.55, "HSE06-D3(BJ)": -0.56, "rev-vdW-DF2": -0.57, "RPBE": -0.23, "ωB97M-V on a cluster": -0.57}], "agreement": {"margin": 0.03, "all methods but CCSD(T) on a cluster and RPBE and ωB97M-V on a cluster": {"on_each_member's_sign": {"agree": 4, "disagree": 0}, "on_each_pair's_order": {"agree": 5, "disagree": 0, "too_close_to_tell": 1}}, "all methods": {"on_each_member's_sign": {"agree": 4, "disagree": 0}, "on_each_pair's_order": {"agree": 3, "disagree": 1, "too_close_to_tell": 2}}, "HSE06-D3(BJ) against r²SCAN+rVV10": {"on_each_member's_sign": {"agree": 4, "disagree": 0}, "on_each_pair's_order": {"agree": 5, "disagree": 0, "too_close_to_tell": 1}, "mean_difference": 0.0675, "mean_absolute_difference_as_percent_of_the_mean_size": 9.0, "mean_absolute_difference_in_changes_between_members_as_percent_of_their_mean_size": 41.3}, "rev-vdW-DF2 against r²SCAN+rVV10": {"on_each_member's_sign": {"agree": 4, "disagree": 0}, "on_each_pair's_order": {"agree": 6, "disagree": 0}, "mean_difference": 0.055, "mean_absolute_difference_as_percent_of_the_mean_size": 7.3, "mean_absolute_difference_in_changes_between_members_as_percent_of_their_mean_size": 16.0}, "RPBE against r²SCAN+rVV10": {"on_each_member's_sign": {"agree": 4, "disagree": 0}, "on_each_pair's_order": {"agree": 3, "disagree": 1, "too_close_to_tell": 2}, "mean_difference": 0.383, "mean_absolute_difference_as_percent_of_the_mean_size": 50.8, "mean_absolute_difference_in_changes_between_members_as_percent_of_their_mean_size": 84.0}, "CCSD(T) on a cluster against r²SCAN+rVV10": {"on_each_member's_sign": {"agree": 2, "disagree": 0}, "on_each_pair's_order": {"agree": 1, "disagree": 0}, "mean_difference": 0.185, "mean_absolute_difference_as_percent_of_the_mean_size": 24.3, "mean_absolute_difference_in_changes_between_members_as_percent_of_their_mean_size": 77.3}, "ωB97M-V on a cluster against r²SCAN+rVV10": {"on_each_member's_sign": {"agree": 2, "disagree": 0}, "on_each_pair's_order": {"agree": 1, "disagree": 0}, "mean_difference": 0.13, "mean_absolute_difference_as_percent_of_the_mean_size": 17.1, "mean_absolute_difference_in_changes_between_members_as_percent_of_their_mean_size": 45.5}}}, {"quantity": "the reaction energy, in eV", "methods_and_checks": ["Plane-wave PAW DFT on slabs in VASP 6.6.1, with no zero-point terms. A learned potential proposed the structures, r²SCAN+rVV10 converged them, and any other method is a single point on those. Where 17 saddles from the same search were set against experiments, mostly for small molecules on silicon and metals, r²SCAN+rVV10's energy from the gas was off by 0.38 eV on average (70% of their mean size), and too low in 16. Against seven measured activation energies of eliminations from silanes, halodisilanes and germanes in the gas, r²SCAN+rVV10 with zero-point terms was off by 0.18 eV on average (8%), and missed our mark on the changes between like reactions (0.28 eV off, or about 100% of their mean size). On those molecules ωB97M-V (7%) and CCSD(T) (5%) met our marks. The highest step of one atom's removal didn't predict the measured activation energies of eight whole etches of Si and SiO₂, and missed our mark. Three of those, all by halogens or their atoms, had a stage for which no path to a stable product was found, and the other five were off by 0.8 eV on average (about 80%). These checks, and any counts of repeated searches, are from calculations in our DFT code, another code. The quickest 26 of 28 steps that were searched afresh in both codes had the same sort of outcome, though in one a search found only a part of the path. Their r²SCAN+rVV10 barriers and other energies differed by a mean 0.018 eV (under 2%), and by at most 0.05 eV but for two reaction energies (0.13 and 0.28 eV), whose searches probably found different products. The other 2 weren't compared. RPBE has no dispersion term, so can put a state that dispersion binds, as it does a large adsorbed molecule, far too high. The methods' agreement is therefore also counted without it. A value “on a cluster” is a hybrid's on the slab, corrected to the named method on a cluster that is cut from it, and so isn't independent of that hybrid's."], "members": [{"member": "(CH₃)₃", "note": "Its own record lists a doubt. In its adsorbed state a proton is shared or has passed to a base.", "r²SCAN+rVV10": -0.73, "CCSD(T) on a cluster": -0.58, "HSE06-D3(BJ)": -0.55, "rev-vdW-DF2": -0.65, "RPBE": -1.06, "ωB97M-V on a cluster": -0.61}, {"member": "F(CH₃)₂", "r²SCAN+rVV10": -0.6, "CCSD(T) on a cluster": -0.5, "HSE06-D3(BJ)": -0.45, "rev-vdW-DF2": -0.57, "RPBE": -0.94, "ωB97M-V on a cluster": -0.49}, {"member": "F₂(CH₃)", "note": "It's to the lowest product found. The path's own is -0.53 eV in r²SCAN+rVV10.", "r²SCAN+rVV10": -0.64, "HSE06-D3(BJ)": -0.54, "rev-vdW-DF2": -0.64, "RPBE": -0.89}, {"member": "F₃", "note": "Its own record lists a doubt. It counts from a form of the surface 0.12 eV below the prepared one. It's to the lowest product found. The path's own is -0.40 eV in r²SCAN+rVV10.", "r²SCAN+rVV10": -0.55, "HSE06-D3(BJ)": -0.44, "rev-vdW-DF2": -0.54, "RPBE": -0.76}], "agreement": {"margin": 0.03, "all methods but CCSD(T) on a cluster and RPBE and ωB97M-V on a cluster": {"on_each_member's_sign": {"agree": 4, "disagree": 0}, "on_each_pair's_order": {"agree": 4, "disagree": 0, "too_close_to_tell": 2}}, "all methods": {"on_each_member's_sign": {"agree": 4, "disagree": 0}, "on_each_pair's_order": {"agree": 3, "disagree": 1, "too_close_to_tell": 2}}, "HSE06-D3(BJ) against r²SCAN+rVV10": {"on_each_member's_sign": {"agree": 4, "disagree": 0}, "on_each_pair's_order": {"agree": 4, "disagree": 0, "too_close_to_tell": 2}, "mean_difference": 0.135, "mean_absolute_difference_as_percent_of_the_mean_size": 21.4, "mean_absolute_difference_in_changes_between_members_as_percent_of_their_mean_size": 48.3}, "rev-vdW-DF2 against r²SCAN+rVV10": {"on_each_member's_sign": {"agree": 4, "disagree": 0}, "on_each_pair's_order": {"agree": 4, "disagree": 0, "too_close_to_tell": 2}, "mean_difference": 0.03, "mean_absolute_difference_as_percent_of_the_mean_size": 4.8, "mean_absolute_difference_in_changes_between_members_as_percent_of_their_mean_size": 44.8}, "RPBE against r²SCAN+rVV10": {"on_each_member's_sign": {"agree": 4, "disagree": 0}, "on_each_pair's_order": {"agree": 5, "disagree": 1}, "mean_difference": -0.282, "mean_absolute_difference_as_percent_of_the_mean_size": 44.8, "mean_absolute_difference_in_changes_between_members_as_percent_of_their_mean_size": 81.0}, "CCSD(T) on a cluster against r²SCAN+rVV10": {"on_each_member's_sign": {"agree": 2, "disagree": 0}, "on_each_pair's_order": {"agree": 1, "disagree": 0}, "mean_difference": 0.125, "mean_absolute_difference_as_percent_of_the_mean_size": 18.8, "mean_absolute_difference_in_changes_between_members_as_percent_of_their_mean_size": 38.5}, "ωB97M-V on a cluster against r²SCAN+rVV10": {"on_each_member's_sign": {"agree": 2, "disagree": 0}, "on_each_pair's_order": {"agree": 1, "disagree": 0}, "mean_difference": 0.115, "mean_absolute_difference_as_percent_of_the_mean_size": 17.3, "mean_absolute_difference_in_changes_between_members_as_percent_of_their_mean_size": 7.7}}}]}